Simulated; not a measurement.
{"formula": "Sr2TiSnO6", "space_group": "C2/m", "property": "electric field gradients and quadrupole couplings", "method": {"name": "r²SCAN", "program": "dft", "known_error": "In our tests on 74 crystals, 83 quadrupole couplings of various elements lay typically 10% from the measured ones, and within 25% four times in five, though small ones can be far off."}, "notes": ["The gradients are for atoms at rest. Vzz is the tensor's principal value of largest size. A coupling is the size of eQVzz/h, for the isotope's tabulated quadrupole moment Q (Stone, IAEA, INDC(NDS)-0833, 2021). A site's number counts its element's sites in the structure's order.", "Spin–orbit coupling is left out, which can move the gradients at and beside Sn. In our tests it moved some heavy elements' by next to nothing, and Bi's in Bi₂Se₃ by over half.", "The remaining notes are on the crystal's structure and ground state.", "In a wide-gap oxide of Ti, V, Nb, Ta, Mo or W, the gap in r²SCAN is typically 0 to 15% below the measured edge of absorption, by our tests."], "values": {"sites": {"Sr": {"Vzz_1e21_V_per_m2": -2.54, "asymmetry": 0.47, "isotope": "87Sr", "quadrupole_coupling_size_MHz": 18.7, "highest_NQR_line_MHz": 3.06}, "Ti": {"Vzz_1e21_V_per_m2": 0.34, "asymmetry": 0.27, "Vzz_axis": "along b", "isotope": "49Ti", "quadrupole_coupling_size_MHz": 2.02, "highest_NQR_line_MHz": 0.429}, "Sn": {"Vzz_1e21_V_per_m2": 0.63, "asymmetry": 0.43}, "O1": {"Vzz_1e21_V_per_m2": 5.92, "asymmetry": 0.15, "isotope": "17O", "quadrupole_coupling_size_MHz": 3.67, "highest_NQR_line_MHz": 1.09}, "O2": {"Vzz_1e21_V_per_m2": 5.85, "asymmetry": 0.02, "isotope": "17O", "quadrupole_coupling_size_MHz": 3.62, "highest_NQR_line_MHz": 1.09}}}, "structure": {"cell": {"a": 9.726, "b": 5.62, "c": 5.651, "beta": 125.44}, "sites": [["Sr", "4i", 0.2502, 0, 0.7534], ["Ti", "2a", 0, 0, 0], ["Sn", "2d", 0, 0.5, 0.5], ["O", "4i", 0.2442, 0, 0.2974], ["O", "8j", 0.0279, 0.2447, 0.7839]], "relaxed_in": "r²SCAN", "starting_structure": "a calculated one from the Alexandria database"}, "ground_state": {"method": "r²SCAN", "program": "dft", "energy_above_hull_meV_per_atom": 8, "magnetic_order": "none"}, "run_times": {"this_property": ["r²SCAN single point with electric field gradients (10 atoms, 300 k-points): 10 s on 4 vCPUs (AMD EPYC)."]}}